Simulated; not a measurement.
{"formula": "BaB2Se6", "space_group": "Cmce", "property": "vacancy", "of": {"defect": "Ba vacancy", "charge": 0}, "method": {"name": "r²SCAN supercell, relaxed in a fixed cell", "program": "dft", "known_error": "In 25 pure metals the vacancy's energy was 0.3 eV from the measured one on average and up to 1.1 eV off, and five vacancies other than O's in compounds with a gap were 0.2 to 1.1 eV too low; no alloy or metallic compound was checked, and of magnetic compounds only two oxides, whose O vacancies were 0.3 and 0.9 eV too high."}, "notes": ["It is in a supercell of 72 atoms that repeats every 13.0 Å.", "In the compound the chemical potential of Ba is at most its element's, and wherever it is lower, the vacancy costs less by as much.", "This functional tends to spread holes that may really be localised, with a distortion and a deep level, and no starting structure was made to localise a single one.", "Only the neutral defect was calculated, though in a crystal with a gap a charged one may cost less.", "The remaining notes are on the crystal's structure and ground state.", "The gap in r²SCAN is typically 20 to 30% too narrow, by our tests."], "caution": "Some of these results are doubtful; see the notes after them.", "values": {"formation_energy_with_its_atom_put_in_its_element_eV": 6.85, "the_same_with_no_atom_moved_eV": 6.98, "element_as": "bcc Ba (space group Im-3m)", "change_of_net_moment_muB": null}, "structure": {"cell": {"a": 11.398, "b": 7.715, "c": 10.515}, "sites": [["Ba", "4a", 0, 0, 0], ["B", "8d", 0.3867, 0, 0], ["Se", "8f", 0, 0.0993, 0.3634], ["Se", "16g", 0.208, 0.1853, 0.5921]], "relaxed_in": "r²SCAN", "starting_structure": "a measured one from the Crystallography Open Database"}, "ground_state": {"method": "r²SCAN", "program": "dft", "energy_above_hull_meV_per_atom": 4, "magnetic_order": "none"}, "notes_on_the_results": {"notes": ["Relaxing moves the nearest atoms: 12 Se by between 0.14 Å inwards and 0.12 Å outwards; 4 B by 0.05 Å inwards.", "It has a moment of 1.41 μB. This cell's electrons don't divide between the spins in whole numbers, as a lone defect's would, so its moment is unsure. The crystal's gap in r²SCAN is 2.05 eV, and the vacancy leaves 2.0 holes in the valence band or near it. Electrons or holes crowd the band of so small a cell, and an estimate of that, 0.08 eV, has been taken off the energy.", "A learned potential (PET-OMat) gave DFT its first guess, and found no other low minimum by pushing the atoms around this vacancy. Four further starting structures for DFT had a new bond between two of the vacancy's anions. Those gave no clearly lower form. Also relaxed: the same site from a starting structure with bonded anions, 0.10 eV higher (its largest move is Se's 1.01 Å and its shortest new contact is Se–Se at 2.50 Å); the same site from a starting structure with bonded anions, 0.23 eV higher (its largest move is Se's 1.76 Å and its shortest new contact is Se–Se at 2.39 Å); the same site from a starting structure with bonded anions, 0.69 eV higher (its largest move is Se's 0.80 Å and its shortest new contact is Se–Se at 2.40 Å). A hybrid might put the form with bonded anions lowest, since a functional without exact exchange favours holes that are spread out. HSE with 34.5% exact exchange and spin–orbit coupling puts the Te–Te pair of CdTe's Cd vacancy 0.52 eV under the tetrahedral form (Kavanagh et al., arXiv:2103.00984)."]}, "run_times": {"this_property": ["The learned potential PET-OMat, relaxations of a supercell with a vacancy (71 atoms, 1 defect position): 40 s on 16 vCPUs (AMD EPYC).", "r²SCAN relaxation in a fixed cell, 8 runs (4 k-points): from 21 s (72 atoms, 5 steps) to 1.7 min (71 atoms, 10 steps) on 16 vCPUs, summing to 7.8 min.", "r²SCAN single point, 13 runs (71 atoms): from 27 s to 65 s (both of those: 4 k-points, spin-polarised) on 16 vCPUs (Intel Xeon), summing to 9.1 min.", "r²SCAN single point, 2 runs (18 atoms): 7 s (16 k-points) and 23 s (32 k-points) on 4 vCPUs (Intel Xeon 6975P-C).", "Together these used 4.7 vCPU-hours.", "Its runs, timed or not, include those on the perfect crystal, but not any shared ones behind its element's energy."]}}